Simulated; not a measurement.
{"formula": "Zr3Co2AuAl3", "space_group": "P-62m", "property": "magnetocrystalline anisotropy and orbital moments", "method": {"name": "r²SCAN with spin–orbit coupling, in the projected form, by second variation, summed by tetrahedra, without the spins' canting", "program": "dft", "known_error": "On 20 ferromagnetic metals in our tests, given their measured structures and orders, it had the measured easy direction for 16 and the anisotropy constant within a factor of two for 10, but another order can reverse its sign. r²SCAN has no unique form for spins that can tilt. On 60 random magnets with small cells, in the DFT code but with smearing, older PAW data and coarser k-meshes, the spin–orbit part in its multicollinear form, which we trust less, differed from the projected form's by a median of 21%, and had the other sign for 6."}, "notes": ["With so heavy an element, second variation can be a third off a self-consistent result.", "The anisotropy is for 0 K, and includes the dipolar energy. We haven't tested the orbital moments against measurements.", "The remaining notes are on the crystal's structure and ground state.", "r²SCAN puts the magnetic metals Cr, Fe and Co too low in energy beside many of their compounds, so one that has been made can seem unstable, most of all where that element is among its competing phases.", "r²SCAN can give a metal moments that are too large, or that the real one lacks, and can choose the wrong order."], "values": {"anisotropy_constant_MJ_per_m3": -0.14, "anisotropy_energy_meV_per_magnetic_atom": -0.068, "easy_plane_at_right_angles_to": "c", "direction_is_clear_of_the_k_point_error": true, "orbital_moments_μB": {"spins along c": {"Co": 0.048}, "spins along a": {"Co": 0.054}}}, "structure": {"cell": {"a": 7.174, "c": 3.401}, "sites": [["Zr", "3f", 0.4048, 0, 0], ["Co", "2d", "1/3", "2/3", 0.5], ["Au", "1a", 0, 0, 0], ["Al", "3g", 0.7259, 0, 0.5]], "relaxed_in": "r²SCAN", "starting_structure": "a calculated one from the Open Quantum Materials Database"}, "ground_state": {"method": "r²SCAN", "program": "dft", "energy_above_hull_meV_per_atom": 25, "magnetic_order": "antiferromagnetic"}, "notes_on_the_results": {"notes": ["In the calculated order, spins are parallel out to 3.40 Å, and opposed in all of the Co–Co pairs at 4.14 Å and in all at 5.36 Å. The real crystal's pattern can be another.", "Spin–orbit coupling is added to the collinear state by second variation. In r²SCAN the spin moments within atomic spheres are Co ±1.27 μB.", "The spins lie in the plane at right angles to c. Along c they cost 0.068 meV per magnetic atom more, so K = −0.145 MJ/m³, to within about 0.014 from the k-points and how they are summed.", "In meV per magnetic atom, the energy along a less that along c is made of −0.071 from spin–orbit coupling in second variation with smearing, −0.003 from removing the smearing and +0.006 from the dipolar fields between the atoms (without a sample's shape). Half the change in each element's spin–orbit energy is Zr −0.017, Co −0.144, Au +0.092, Al +0.003. That splits what two elements cause together equally between them, and would add up to the first part if second order were exact.", "Orbital moments are means over a site's atoms, projected on orthogonalised (Löwdin) atomic orbitals, in second variation, and positive where parallel to the atom's spin.", "The dipolar part is summed over the spin density of the run without spin–orbit coupling. It leaves out each atom's field on itself, taking an atom to be all the points that lie nearest to it.", "In its projected form, r²SCAN sees the spin density only along the direction that is being tested, so a tilt of the spins away from that direction has no exchange field. Symmetry lets the spins cant when they lie along some of these directions. The projected form leaves out the energy of that canting, which can exceed the whole anisotropy, and reverse its sign.", "The finest k-mesh has 2,376 points. The directions' energies are summed on it by tetrahedra, which have no smearing but converge more slowly with the k-mesh. The density, the spin and orbital moments and the elements' shares have a Gaussian smearing of 0.1 eV. The PAW data and the cutoff, of 561 eV, are the defaults of the DFT code."]}, "run_times": {"this_property": ["r²SCAN single point (9 atoms, 297 k-points, spin-polarised): 30 s on 4 vCPUs (Intel Xeon).", "NumPy and SciPy, dipolar sum over the spin density: 8 s on 4 vCPUs (Intel Xeon).", "r²SCAN single point with force-theorem magnetic anisotropy, continued from the converged state (9 atoms, 297 k-points, 2,376-point k-mesh for the non-self-consistent bands, spin-polarised): 3.6 min on 4 vCPUs (Intel Xeon).", "Together these used 17 vCPU-minutes."]}}